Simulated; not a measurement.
{"formula": "BaMg8Al4", "space_group": "I4/mmm", "property": "plasma frequency and Fermi velocity", "method": {"name": "r²SCAN", "program": "The DFT code and BoltzTraP2 26.3.1", "known_error": "In our tests on 28 metals, its plasma frequencies missed the measured ones by 13% in the median and were mostly too high, most of all in the magnets Fe and FeSn, at 1.7 and 2.6 times the measured."}, "notes": ["BoltzTraP2 interpolated the bands from 8872 irreducible k-points. The sums over the Fermi surface are at 300 K, without spin–orbit coupling. The plasma frequency is Drude's, unscreened. All electrons are taken to have one mean free path λ, which isn't calculated. Correlations that make electrons heavier are left out."], "values": {"plasma_frequency_eV": 4.82, "rms_fermi_velocity_1e5_m_per_s": 7.53, "resistivity_times_mean_free_path_1e-16_ohm_m2": 17.2, "lowest_plasma_frequency_eV": 3.9, "highest_plasma_frequency_eV": 6.26, "resistivity_times_mean_free_path_along_best_axis_1e-16_ohm_m2": 11.3, "resistivity_times_mean_free_path_along_worst_axis_1e-16_ohm_m2": 23.4}, "structure": {"cell": {"a": 10.077, "c": 5.735}, "sites": [["Ba", "2a", 0, 0, 0], ["Mg", "8i", 0.3532, 0, 0], ["Mg", "8j", 0.2781, 0.5, 0], ["Al", "8f", 0.25, 0.25, 0.25]], "relaxed_in": "r²SCAN", "starting_structure": "a calculated one from the Alexandria database"}, "ground_state": {"method": "r²SCAN", "program": "dft", "energy_above_hull_meV_per_atom": 15, "magnetic_order": "none"}, "notes_on_the_results": {"notes": ["The plasma frequency is 3.90 eV in the ab plane and 6.26 along c, with a root mean square of 4.82. On their own k-mesh, these sums have 0.35 states per eV and atom at the Fermi level.", "The resistivity times λ is 23.4 × 10⁻¹⁶ Ω m² in the ab plane and 11.3 along c, with a harmonic mean of 17.2."]}, "run_times": {"this_property": ["r²SCAN single point with band energies (13 atoms, 160 k-points, bands at 36 k-points): 18 s on 4 vCPUs (AMD EPYC).", "r²SCAN single point with band energies, 17 runs (13 atoms, 160 k-points): from 11 s (bands at 84 k-points) to 61 s (bands at 1,775 k-points) on 16 vCPUs (AMD EPYC), summing to 9.0 min.", "BoltzTraP2, band interpolation and Boltzmann transport, 5 runs (13 atoms, 7 bands): from 6 s (36 irreducible k-points) to 14 s (1,188 irreducible k-points) on 4 vCPUs (AMD EPYC), summing to 46 s.", "BoltzTraP2, band interpolation and Boltzmann transport, 2 runs (13 atoms, 7 bands): 49 s (3,272 irreducible k-points) and 6.3 min (8,872 irreducible k-points) on 32 vCPUs.", "Together these used 6.3 vCPU-hours."]}}